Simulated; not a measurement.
{"formula": "Ca3Pd8Au", "space_group": "R3m", "property": "orbital make-up of the electronic states", "method": {"name": "r²SCAN, with Löwdin's projections of the states", "program": "our DFT code", "known_error": "In our tests on 61 crystals, our DFT code and VASP agreed within 0.05 eV on a centre and 1 point on a share nine times in ten, but another choice of orbitals often changes a share by 10 to 60% of itself, and typically moves a centre by 0.1 eV, or by 0.3 for an early metal's d and 0.7 for a metal's p."}, "notes": ["Our DFT code projects the states on free atoms' orbitals, made orthogonal by Löwdin's method, and our own script averages over energy, so counts and shares are approximate.", "A shell's centre is the mean energy of the middle 80% of its filled states, over all its element's atoms, and its marks are the means around their 10% and 90% points. Its count includes its share of the bonds, so a formally empty shell has one too.", "Energies are from the Fermi level, and states are counted down to −12 eV. A shell may have gaps between its marks, so its centre is a mean and needn't be a level. Weight in a distant band can pull a mark far out, and the centre too.", "Densities of states are of both spins, and are converged to about 5%, except beside narrow peaks and in dips. Those at the Fermi level are averaged over about 0.1 eV, so beside a steep edge they take in its tail.", "The rest of the states lies in shells that aren't named, such as most elements' outer s, or in no orbital, as between the atoms. Most metals' empty p shells aren't projected on, so their neighbours' counts and shares take in part of that weight.", "The empty d shell of Ca is projected on for the shares, and not for the counts.", "The d shell of Ca is wide enough to take in part of the neighbours' states, so its weight at the Fermi level can be too high.", "These states are calculated without spin–orbit coupling, which would split Au 5d."], "values": {"filled_shells": {"Pd 4d": {"electrons_per_atom": 9.5, "centre_eV": -2.63, "lower_mark_eV": -4.4, "upper_mark_eV": -1.0}, "Au 5d": {"electrons_per_atom": 9.8, "centre_eV": -3.76, "lower_mark_eV": -4.6, "upper_mark_eV": -1.9}}, "states_at_the_fermi_level_per_eV_per_atom": 0.59, "mean_states_per_eV_per_atom_in_ranges_from_the_fermi_level": {"−1.5 to 0 eV": 1.1, "−0.3 to 0 eV": 0.57, "0 to 0.3 eV": 0.59, "0 to 1.5 eV": 0.34}, "shares_at_the_fermi_level_percent": {"Pd 4d": 69, "Ca 3d": 8, "Au 5d": 1, "the rest": 22}, "states_at_the_fermi_level_per_eV_per_atom_of_its_element": {"Ca 3d": 0.2, "Pd 4d": 0.61, "Au 5d": 0.061}}, "structure": {"cell": {"a": 5.358, "c": 26.302}, "sites": [["Ca", "3a", 0, 0, 0], ["Ca", "3a", 0, 0, 0.1302], ["Ca", "3a", 0, 0, 0.5158], ["Pd", "3a", 0, 0, 0.3181], ["Pd", "3a", 0, 0, 0.8184], ["Pd", "9b", 0.167, 0.833, 0.4013], ["Pd", "9b", 0.1668, 0.8332, 0.9021], ["Au", "3a", 0, 0, 0.6364]], "relaxed_in": "r²SCAN", "starting_structure": "a calculated one from the Alexandria database"}, "ground_state": {"method": "r²SCAN", "program": "our DFT code", "energy_above_hull_meV_per_atom": 20, "magnetic_order": "none"}, "notes_on_the_results": {"notes": ["Within 1.5 eV of the Fermi level the density of states, per eV and atom and averaged over about 0.1 eV, is highest (2.81) at the lower end of that range. Within 1.5 eV of the Fermi level it is lowest (0.19) at +0.50 eV."]}, "run_times": {"this_property": ["Our DFT code, r²SCAN single point with density of states, 2 runs (12 atoms, 8×8×8 k-mesh, 15×15×15 k-mesh for the density of states): 82 to 96 s each on 16 vCPUs (AMD EPYC).", "Of these, the runs added for the analysis of the shells (methods run: r²SCAN) used 22 vCPU-minutes.", "Of these, the runs added for the analysis of the Fermi level (methods run: r²SCAN) used 26 vCPU-minutes.", "A calculation may also rest on runs that weren't added for it."]}}